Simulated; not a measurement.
{"material": "amorphous Si₆₇Ge₁₈Na₁₅ oxide", "family": "silicate glasses and oxynitrides", "design": {"base": "Si", "second": "Ge", "second_percent": 18, "third": "Na", "third_percent": 15, "fourth": null, "fourth_percent": 0, "nitrogen": 0}, "nominal_atomic_percent": {"Ge": 6.49, "Na": 5.41, "O": 63.96, "Si": 24.14}, "method": "The learned potential PET-MAD-S 1.6 cooled 6 melts of about 100 atoms (starting temperature 3500 to 4400 K) at 78 to 98 K/ps, with its pressure corrected to DFT's, to 45% of their starting temperature, and then to 300 K in a few ps. r²SCAN+rVV10 then relaxed each glass's atoms and volume at 0 K. Springs kept the hot anions from pairing. So fast a quench leaves more disorder than a real glass has, and the composition may really crystallise or unmix. VASP then calculated the cells in r²SCAN+rVV10 at one k-point, without spin. A cell counts as relaxed if no force is over 0.15 eV/Å. A learned potential proposes how the ions follow a strain or a field, and directions in which it slides are pinned. That can leave one cell's modulus a fifth too high. The moduli are Voigt's averages, an upper bound. Neighbours are counted within 1.32 times the cation's usual distance to its three nearest anions, and their means are over the cations. The mean bond length averages each kind of bond's median. The formation energy is from the elements' crystals and molecules, whose runs had their own cutoff and k-meshes, with no correction. The electrons' responses are plain r²SCAN's. The spectrum is of independent electrons on a finer mesh, with the empty bands raised by HSE06's shift. Tauc's line is fitted where α is 30,000 to 200,000 per cm, and no gap is given where it ends well below the cells' lowest transitions. The index is at 633 nm, from ε∞ in a finite field, with that spectrum's dispersion.", "check_against_measurements": {"summary": "Against measurements on dense films and bulk glasses of oxides and oxynitrides, this method's mean error, and its root-mean-square error in a change, were: density 1% low and 5% (45 cases); Young's modulus 18% low and 21% (29 cases); index 1% high and 3% (34 cases); dielectric constant κ 3% low and 37% (76 cases); Tauc gap 13% low and 23% (31 cases, and 1 with no value). Over amorphous materials of all sorts, they were 1% high and 2% for 50 bond lengths, and 1% high and 13% for 53 coordination numbers. No formation energy or thermal conductivity was compared.", "properties": {"density": {"bar": "met", "least_change_taken_as_resolved": "12%"}, "Young's modulus": {"bar": "missed, with an error in a change of 21% (23% among films), against a bar of 11% and 64% for predicting no change", "least_change_taken_as_resolved": "26%"}, "refractive index": {"bar": "missed, with an error in a change of 4.1% among films, against a bar of 3.5% and 19% for predicting no change", "least_change_taken_as_resolved": "7%"}, "dielectric constant κ": {"bar": "missed, with an error in a change of 37% (45% among films), against a bar of 15% and 90% for predicting no change", "least_change_taken_as_resolved": "57%"}, "Tauc gap": {"bar": "missed, with an error in a change of 23%, against a bar of 9% and 39% for predicting no change", "least_change_taken_as_resolved": "26%"}, "mean bond length": {"bar": "missed, with an error in a change of 2.7% among films, against a bar of 2% and 22% for predicting no change", "least_change_taken_as_resolved": "4%"}, "mean coordination number": {"bar": "missed, with an error in a change of 13% (15% among films), against a bar of 10% and 69% for predicting no change", "least_change_taken_as_resolved": "17%"}}}, "density_g_per_cm3": {"mean": 2.61, "standard_error": 0.064, "cells": 6}, "youngs_modulus_gpa": {"mean": 60.761, "standard_error": 3.435, "cells": 6}, "refractive_index": {"mean": 1.522, "standard_error": 0.014, "cells": 4}, "static_dielectric_constant": {"mean": 5.157, "standard_error": 0.242, "cells": 4}, "tauc_gap_ev": {"mean": 5.996, "standard_error": 0.095, "cells": 4}, "mean_coordination": {"mean": 4.167, "standard_error": 0.052, "cells": 6}, "mean_bond_length_angstrom": {"mean": 1.786, "standard_error": 0.015, "cells": 6}, "formation_energy_ev_per_atom": {"mean": -2.67, "standard_error": 0.005, "cells": 6}, "reuss_lower_bound_on_youngs_modulus_gpa": 52.476, "neighbours": {"Ge": {"O": {"number": 4.205, "median_distance_angstrom": 1.754}}, "Na": {"O": {"number": 4.844, "median_distance_angstrom": 2.435}}, "O": {"Ge": {"number": 0.427, "median_distance_angstrom": 1.754}, "Na": {"number": 0.404, "median_distance_angstrom": 2.435}, "Si": {"number": 1.513, "median_distance_angstrom": 1.623}}, "Si": {"O": {"number": 4.007, "median_distance_angstrom": 1.623}}}, "spectrum": {"note": "Near and below the gap it includes the defect states that so fast a quench leaves.", "photon_energy_ev": [5.0, 5.5, 6.0, 6.5, 7.0, 7.5, 8.0, 8.5, 9.0], "epsilon_2": [0.003, 0.015, 0.039, 0.092, 0.141, 0.353, 0.535, 0.74, 0.767]}, "notes_on_the_results": {"remarks": ["HSE06's highest filled and lowest empty levels at Γ, which may be a defect's, lie 4.88, 4.95, 5.12, 5.04 eV apart in the cells. It puts the six levels on each side of the gap 1.27 eV further apart, on average, than r²SCAN does.", "Tauc's line is fitted to the cells' mean r²SCAN spectrum of independent electrons, raised by that much, where α is 30,000 to 200,000 cm⁻¹. α first reaches 10,000 cm⁻¹ at 6.20 eV and 100,000 cm⁻¹ at 7.75 eV.", "The cells' own indices are 1.493, 1.519, 1.560, 1.515, and those cells' mean density is 2.675 g/cm³."]}, "run_times": ["melt and quench on the learned potential PET-MAD-S 1.6 (with VASP's single points, to correct its pressure), 6 runs (99 to 102 atoms): 3,555 to 7,208 s each on 4 vCPUs (AMD EPYC, Intel Xeon).", "r²SCAN+rVV10 relaxation in VASP, 6 runs (99 to 102 atoms): 641 to 2,134 s each on 16 vCPUs (AMD EPYC, Intel Xeon).", "r²SCAN response to a field in VASP, 4 runs (99 to 102 atoms): 1,425 to 2,596 s each on 16 vCPUs (AMD EPYC, Intel Xeon).", "r²SCAN response to a field in VASP (again, by damped steps, as the Born charges had missed their sum rule), 3 runs (99 to 102 atoms): 1,392 to 3,235 s each on 16 vCPUs (AMD EPYC, Intel Xeon).", "r²SCAN+rVV10 force constants in VASP, 4 runs (99 to 102 atoms): 775 to 1,438 s each on 16 vCPUs (AMD EPYC, Intel Xeon).", "r²SCAN+rVV10 elastic constants in VASP, 6 runs (99 to 102 atoms): 1,788 to 3,564 s each on 16 vCPUs (AMD EPYC, Intel Xeon).", "HSE06 levels in VASP, 4 runs (99 to 102 atoms): 203 to 271 s each on 16 vCPUs (AMD EPYC).", "r²SCAN optical spectrum in VASP, 4 runs (99 to 102 atoms): 557 to 1,268 s each on 16 vCPUs (AMD EPYC)."]}